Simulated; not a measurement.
{"formula": "Na4O(CO3)", "space_group": "P1", "property": "electric field gradients and quadrupole couplings", "method": {"name": "r²SCAN", "program": "dft", "known_error": "In our tests on 74 crystals, 83 quadrupole couplings of various elements lay typically 10% from the measured ones, and within 25% four times in five, though small ones can be far off."}, "notes": ["The gradients are for atoms at rest. Vzz is the tensor's principal value of largest size. A coupling is the size of eQVzz/h, for the isotope's tabulated quadrupole moment Q (Stone, IAEA, INDC(NDS)-0833, 2021). A site's number counts its element's sites in the structure's order.", "The remaining notes are on the crystal's structure and ground state.", "The gap in r²SCAN is typically 20 to 30% too narrow, by our tests."], "caution": "Some of these results are doubtful; see the notes after them.", "values": {"sites": {"Na1": {"Vzz_1e21_V_per_m2": -2.88, "asymmetry": 0.67, "Vzz_axis": "towards a neighbouring O", "isotope": "23Na", "quadrupole_coupling_size_MHz": 7.25, "highest_NQR_line_MHz": 3.89}, "Na2": {"Vzz_1e21_V_per_m2": -1.72, "asymmetry": 0.66, "Vzz_axis": "towards a neighbouring O", "isotope": "23Na", "quadrupole_coupling_size_MHz": 4.33, "highest_NQR_line_MHz": 2.32}, "Na3": {"Vzz_1e21_V_per_m2": 1.93, "asymmetry": 0.6, "Vzz_axis": "at 77° to its shortest bond (to O)", "isotope": "23Na", "quadrupole_coupling_size_MHz": 4.85, "highest_NQR_line_MHz": 2.56}, "Na4": {"Vzz_1e21_V_per_m2": 2.71, "asymmetry": 0.7, "Vzz_axis": "at 85° to its shortest bond (to O)", "isotope": "23Na", "quadrupole_coupling_size_MHz": 6.82, "highest_NQR_line_MHz": 3.68}, "C": {"Vzz_1e21_V_per_m2": 3.05, "asymmetry": 0.09}, "O1": {"Vzz_1e21_V_per_m2": 1.73, "asymmetry": 0.57, "isotope": "17O", "quadrupole_coupling_size_MHz": 1.07, "highest_NQR_line_MHz": 0.304}, "O2": {"Vzz_1e21_V_per_m2": 12.4, "asymmetry": 0.94, "isotope": "17O", "quadrupole_coupling_size_MHz": 7.66, "highest_NQR_line_MHz": 2.04}, "O3": {"Vzz_1e21_V_per_m2": 12.7, "asymmetry": 0.89, "isotope": "17O", "quadrupole_coupling_size_MHz": 7.85, "highest_NQR_line_MHz": 2.11}, "O4": {"Vzz_1e21_V_per_m2": 12.0, "asymmetry": 1.0, "isotope": "17O", "quadrupole_coupling_size_MHz": 7.43, "highest_NQR_line_MHz": 1.97}}}, "structure": {"cell": {"a": 3.602, "b": 5.579, "c": 6.472, "alpha": 88.29, "beta": 81.78, "gamma": 79.68}, "sites": [["Na", "1a", 0, 0, 0], ["Na", "1a", 0.118, 0.3521, 0.376], ["Na", "1a", 0.4561, 0.425, 0.7805], ["Na", "1a", 0.631, -0.027, 0.5773], ["C", "1a", 0.4517, 0.7372, 0.248], ["O", "1a", 0.0395, 0.1863, 0.6996], ["O", "1a", 0.5363, 0.6225, 0.4161], ["O", "1a", 0.4622, -0.0311, 0.2293], ["O", "1a", 0.3495, 0.6248, 0.1009]], "relaxed_in": "r²SCAN", "starting_structure": "a calculated one from the Alexandria database"}, "ground_state": {"method": "r²SCAN", "program": "dft", "energy_above_hull_meV_per_atom": 50, "magnetic_order": "none"}, "notes_on_the_results": {"notes": ["Where the asymmetry is near 1, Vzz's sign and axis say little.", "The remaining notes are on the crystal's structure and ground state.", "The crystal's relaxation moved far from the starting structure."]}, "run_times": {"this_property": ["r²SCAN single point with electric field gradients (9 atoms, 300 k-points): 7 s on 16 vCPUs (Intel Xeon)."]}}